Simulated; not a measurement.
{"formula": "BaAuSe3", "space_group": "P2_1/m", "property": "optical response and colour of a metal", "method": {"name": "r²SCAN+rVV10", "program": "dft", "known_error": "In our tests on 21 metals, its reflectance near 633 nm missed the measured one by 4 percentage points in the median, but by 19 to 28 in copper, TiN and AuAl₂, and in an earlier test by 38 in VN."}, "notes": ["The spectrum is that of independent particles, without local fields or spin–orbit coupling. The free electrons' damping isn't calculated, but taken as 0.1 eV. The transitions between bands are smeared by 0.1 eV, and their lifetimes, which would smooth peaks and dips, are left out.", "A reflectance is a flat surface's at normal incidence, and the colour is that of its mirror reflection in daylight. They and ε are means over polarisations. The film is free-standing and has that mean ε, and the sunlight is AM1.5G. The sphere is far smaller than the wavelength, and a value for a range is a mean over photon energy. The dip is the lowest clear local minimum from 390 to 750 nm, and its place is only rough.", "The lowest plasmon is taken as the first energy at which ε₁ rises through zero with an ε₂ under 2, or under 5 if that zero is sharp. The strongest peak of energy loss can lie far higher."], "caution": "Some of these results are doubtful; see the notes after them.", "structure": {"cell": {"a": 5.416, "b": 5.429, "c": 10.54, "beta": 100.2}, "sites": [["Ba", "2e", -0.0036, 0.25, 0.2763], ["Au", "2e", 0.5805, 0.25, 0.887], ["Se", "2e", 0.1975, 0.25, 0.5974], ["Se", "2e", 0.4289, 0.25, 0.0935], ["Se", "2e", 0.644, 0.25, 0.6604]], "relaxed_in": "r²SCAN+rVV10", "starting_structure": "a calculated one from the Alexandria database"}, "values": {"unscreened_plasma_energy_of_free_electrons_eV": 3.05, "least_unscreened_plasma_energy_over_polarisations_eV": 0.19, "polarisation_of_plasmon_and_onset": "in the direction in which the crystal conducts best", "lowest_plasmon_eV": 2.26, "interband_onset_eV": 0.44, "width_of_clear_window_above_plasmon_eV": 0.0, "reflectance_percent": {"450 nm": 25, "550 nm": 25, "633 nm": 35, "650 nm": 37}, "permittivity_at_633_nm": {"ε1": 4.8, "ε2": 3.9}, "dip_in_reflectance": {"wavelength_nm": 420, "reflectance_percent": 23}, "interband_ε2": {"0.5 eV": 2.2, "0.75 eV": 1.1, "1 eV": 1.8, "1.25 eV": 3.1, "1.5 eV": 3.2, "2 eV": 3.6, "3 eV": 3.9, "5 eV": 5.4}, "colour_CIELAB": {"L*": 59, "a*": 10, "b*": 5, "C*": 11}, "sunlight_absorbed_by_an_opaque_piece_percent": 63, "daylight_through_a_10_nm_film_percent": 66, "width_of_hyperbolic_range_eV": 1.63, "absorption_of_a_small_sphere_in_water_um2_per_um3": {"400 to 700 nm": 17, "700 to 1350 nm": 7.3}, "mean_interband_ε2_from_800_to_2500_nm": 2.3}, "ground_state": {"method": "r²SCAN+rVV10", "program": "dft", "energy_above_hull_meV_per_atom": 112, "magnetic_order": "none"}, "notes_on_the_results": {"notes": ["The free electrons' plasma energy is 3.05 eV (5.3 along b, 0.3 at 5° from c and 0.2 nearly perpendicular to the bc plane). The plasmon is given for light polarised in the direction in which the crystal conducts best. With the transitions between bands, the lowest plasmon lies at 2.26 eV, where that polarisation's ε₁ rises through zero and ε₂, with the free electrons' part, is 1.8.", "Up to 8 eV, the mean ε₂ of the transitions between bands has local peaks of 2.6 at 0.6 eV, 5.0 at 2.7 eV, 6.8 at 3.8 eV and 7.3 at 6.0 eV. For light polarised in the direction in which the crystal conducts best, the ε₂ of the transitions between bands first reaches 1 at 0.44 eV. It is over 1 at the plasmon, so no clear window, in which it would stay under 1, opens there.", "At 633 nm, by axis, ε is −2.5 + 2.6i along b, 6.5 + 4.3i along c and 10 + 4.9i perpendicular to the bc plane. Depending on the polarisation, the reflectance runs from 25 to 51%, a contrast of 26 points.", "Between 0.5 and 5 eV, a small sphere of it in water absorbs with its most prominent peak at 1.93 eV, where its cross-section for each volume is 28 μm² per μm³ and ε is −2.7 + 2.7i for the polarisation that absorbs most. By 5 eV that cross-section has risen further, to 38. The sphere's plasmon needs ε₁ near −3.5 and a small ε₂.", "From 0.3 eV, the lowest energy that is looked at, to 1.93 eV the crystal is hyperbolic: ε₁ is negative for one polarisation and positive for another, and in both larger in size than ε₂. The loss matters least at 0.72 eV, where ε is −44 + 8.8i along b and 9.7 + 0.50i at 4° from a. Its upper end is set by the negative ε₁, and just beyond it ε is −2.6 + 2.6i along b.", "r²SCAN+rVV10 puts the filled d bands of Au too high, so any transitions from them begin too low, in a true metal by some tenths of an eV. Its free electrons move almost only along one direction. Such a metal often opens a gap by a Peierls distortion, which needs a larger cell or less symmetry than the relaxation allows."]}, "run_times": {"this_property": ["r²SCAN+rVV10 single point with independent-particle optics (10 atoms, 192 k-points, 171 bands, k·p interpolation between the k-points): 57 s on 16 vCPUs (AMD EPYC)."]}}